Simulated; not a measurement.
{"formula": "CoRh5Ir4", "space_group": "P4/mmm", "property": "magnetocrystalline anisotropy and orbital moments", "method": {"name": "r²SCAN with spin–orbit coupling, in the projected form, by second variation, summed by tetrahedra", "program": "dft", "known_error": "On 20 ferromagnetic metals in our tests, given their measured structures and orders, it had the measured easy direction for 16 and the anisotropy constant within a factor of two for 10, but another order can reverse its sign. r²SCAN has no unique form for spins that can tilt. On 60 random magnets with small cells, in the DFT code but with smearing, older PAW data and coarser k-meshes, the spin–orbit part in its multicollinear form, which we trust less, differed from the projected form's by a median of 21%, and had the other sign for 6. In the projected form, second variation came within 10% of self-consistent runs for 56 of the 58 of those that had both."}, "notes": ["With so heavy an element, second variation can be a third off a self-consistent result.", "The anisotropy is for 0 K, and includes the dipolar energy. We haven't tested the orbital moments against measurements.", "An element's sites are numbered as they come in the structure.", "The remaining notes are on the crystal's structure and ground state.", "r²SCAN puts the magnetic metals Cr, Fe and Co too low in energy beside many of their compounds, so one that has been made can seem unstable, most of all where that element is among its competing phases.", "r²SCAN can give a metal moments that are too large, or that the real one lacks, and can choose the wrong order."], "structure": {"cell": {"a": 2.695, "c": 18.845}, "sites": [["Co", "1a", 0, 0, 0], ["Rh", "1d", 0.5, 0.5, 0.5], ["Rh", "2h", 0.5, 0.5, 0.0932], ["Rh", "2h", 0.5, 0.5, 0.2962], ["Ir", "2g", 0, 0, 0.1948], ["Ir", "2g", 0, 0, 0.3983]], "relaxed_in": "r²SCAN", "starting_structure": "a calculated one from the Alexandria database"}, "values": {"anisotropy_constant_MJ_per_m3": 0.51, "anisotropy_energy_meV_per_magnetic_atom": 0.44, "easy_axis": "c", "direction_is_clear_of_the_k_point_error": true, "orbital_moments_μB": {"spins along c": {"Co": 0.084, "Rh2": 0.026, "Rh3": 0.002, "Ir1": 0.024, "Ir2": 0.008}, "spins along a": {"Co": 0.072, "Rh2": 0.036, "Rh3": 0.004, "Ir1": 0.023, "Ir2": 0.012}}}, "ground_state": {"method": "r²SCAN", "program": "dft", "energy_above_hull_meV_per_atom": 30, "magnetic_order": "antiferromagnetic"}, "notes_on_the_results": {"notes": ["In the calculated order, spins are parallel out to 18.08 Å, and opposed in all of the Co–Co pairs at 18.85 Å and in none at 18.86 Å. The real crystal's pattern can be another.", "Spin–orbit coupling is added to the collinear state by second variation. In r²SCAN the spin moments within atomic spheres are Co ±2.20, Rh2 ±0.43, Rh3 ±0.07, Ir1 ±0.07, Ir2 ±0.05 μB. The magnetic atoms are taken to be those of Co.", "The easy axis is c. Spins at right angles to it, along a, cost 0.44 meV per magnetic atom more, so K = 0.51 MJ/m³, to within about 0.03 from the k-points and how they are summed.", "In meV per magnetic atom, the energy along a less that along c is made of +0.48 from spin–orbit coupling in second variation with smearing, +0.06 from removing the smearing and −0.10 from the dipolar fields between the atoms (without a sample's shape). Half the change in each element's spin–orbit energy is Co +0.01, Rh +0.60, Ir −0.20. That splits what two elements cause together equally between them, and would add up to the first part if second order were exact.", "Orbital moments are means over a site's atoms, projected on orthogonalised (Löwdin) atomic orbitals, in second variation, and positive where parallel to the atom's spin.", "The dipolar part is summed over the spin density of the run without spin–orbit coupling. It leaves out each atom's field on itself, taking an atom to be all the points that lie nearest to it.", "In its projected form, r²SCAN sees the spin density only along the direction that is being tested, so a tilt of the spins away from that direction has no exchange field.", "The finest k-mesh has 5,292 points. The directions' energies are summed on it by tetrahedra, which have no smearing but converge more slowly with the k-mesh. The density, the spin and orbital moments and the elements' shares have a Gaussian smearing of 0.1 eV. The PAW data and the cutoff, of 627 eV, are the defaults of the DFT code."]}, "run_times": {"this_property": ["r²SCAN single point (20 atoms, 196 k-points, spin-polarised): 4.6 min on 8 vCPUs (Intel Xeon).", "NumPy and SciPy, dipolar sum over the spin density: 26 s on 8 vCPUs (Intel Xeon).", "r²SCAN single point with force-theorem magnetic anisotropy, continued from the converged state, 3 runs (20 atoms, 196 k-points, spin-polarised): from 3.2 min to 22 min (5,292-point k-mesh for the non-self-consistent bands) on 8 vCPUs (Intel Xeon), summing to 39 min.", "Together these used 5.9 vCPU-hours."]}}